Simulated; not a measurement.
{"formula": "C3H14Cl5N", "space_group": "Cc", "property": "band gap", "method": {"name": "HSE06, without phonons or spin–orbit coupling, but for the values that name the coupling", "program": "dft", "known_error": "In our tests on crystals of molecules or rare-gas atoms, HSE06's gap was 2 to 4.6 eV narrower than our G₀W₀'s and 3.8 narrower than one measured band gap, though 0.3 above one edge of absorption."}, "notes": ["Coordinates of k are in the reciprocal axes of the conventional cell."], "values": {"band_gap_eV": 7.24, "gap_type": "indirect, but nearly direct", "valence_top_at": "zone-boundary point k = (0, 0, 0.5)", "conduction_bottom_at": "Γ", "least_direct_gap_eV": 7.25, "least_direct_gap_at": "Γ", "band_gap_with_spin_orbit_eV": 7.23}, "structure": {"cell": {"a": 7.201, "b": 13.183, "c": 12.088, "beta": 106.04}, "sites": [["C", "4a", 0, 0.0715, 0], ["C", "4a", 0.1955, 0.2245, -0.0009], ["C", "4a", 0.2422, 0.1255, 0.1767], ["H", "4a", -0.0011, 0.2035, 0.0905], ["H", "4a", 0.108, 0.0239, 0.9779], ["H", "4a", 0.086, 0.2525, 0.9243], ["H", "4a", 0.1154, 0.2843, 0.3614], ["H", "4a", 0.1656, 0.0843, 0.2284], ["H", "4a", 0.1934, 0.4894, 0.7388], ["H", "4a", 0.2549, 0.1323, 0.7138], ["H", "4a", 0.2671, 0.2871, 0.0525], ["H", "4a", 0.3008, 0.1784, 0.9726], ["H", "4a", 0.3139, 0.192, 0.2223], ["H", "4a", 0.3474, 0.0766, 0.1537], ["H", "4a", 0.3984, 0.4002, 0.4222], ["H", "4a", 0.4244, 0.4702, 0.5518], ["H", "4a", 0.502, 0.0634, 0.5456], ["N", "4a", 0.1007, 0.1594, 0.0683], ["Cl", "4a", 0.0385, 0.3665, 0.2087], ["Cl", "4a", 0.0729, 0.1279, 0.7177], ["Cl", "4a", 0.1668, 0.2306, 0.4573], ["Cl", "4a", 0.2754, 0.3998, 0.7529], ["Cl", "4a", 0.4905, 0.011, 0.4515]], "relaxed_in": "r²SCAN+rVV10", "starting_structure": "a calculated one from the Materials Project"}, "ground_state": {"method": "r²SCAN+rVV10", "program": "dft", "energy_above_hull_meV_per_atom": 50, "band_gap_eV": 6.35, "magnetic_order": "none"}, "notes_on_the_results": {"notes": ["At their nearest, the two edges' k-points lie 0.27 Å⁻¹ apart.", "The gap with spin–orbit coupling is HSE06's, less the 0.01 eV that the coupling takes from the gap in r²SCAN on this structure."]}, "run_times": {"this_property": ["HSE06 single point with band energies (46 atoms, 12 k-points, bands at 4 k-points): 29 s on 16 vCPUs (AMD EPYC).", "r²SCAN single point, 2 runs (46 atoms): 9 s (24 k-points) and 15 s (75 k-points) on 16 vCPUs (AMD EPYC).", "r²SCAN single point with band energies, 2 runs (46 atoms, 24 k-points): 17 s (bands at 35 k-points) and 37 s (bands at 10 k-points) on 16 vCPUs.", "r²SCAN+SOC single point with band energies (46 atoms, 24 k-points, with a search for the band edges over many further k-points): 2.1 min on 16 vCPUs (AMD EPYC).", "Together these used 62 vCPU-minutes.", "Of these, the runs added for a study of the band edges with spin–orbit coupling (methods run: r²SCAN, r²SCAN+SOC) used 54 vCPU-minutes.", "A calculation may also rest on runs that weren't added for it."]}}